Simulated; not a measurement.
{"formula": "IrCuZn2", "space_group": "P4/mmm", "property": "surface energy and work function", "of": {"face": "(0 0 1)", "termination": "half a plane of Zn, with IrCu at 1.78 Å beneath it as cut"}, "method": {"name": "r²SCAN on a slab", "program": "dft", "known_error": "In our r²SCAN tests, work functions were 0.2 eV too low on average and up to 0.7 (37 faces of 16 crystals), and five elements' mean surface energies within 21% of measurement; compounds' are untested."}, "notes": ["The surface stress is rough: in our test on one face of a metal, it went from 0.8 to 1.9 N/m with the mesh and the thickness.", "The cut leaves half of one plane on each side, and a face that ends in a whole plane can have very different values.", "The cut breaks 27.4 Cu–Zn (2.61 Å), 27.4 Ir–Zn (2.61 Å) and 13.7 Zn–Zn (2.70 Å) bonds per nm², for the two new faces together.", "The slab is bare and stoichiometric. A learned potential (PET-OMat) chose its cut and starting positions, from which r²SCAN relaxed it. A reconstruction may have been missed, and no other thickness was tried.", "The values leave out spin–orbit coupling."], "structure": {"cell": {"a": 3.824, "c": 3.563}, "sites": [["Ir", "1a", 0, 0, 0], ["Cu", "1c", 0.5, 0.5, 0], ["Zn", "2e", 0, 0.5, 0.5]], "relaxed_in": "r²SCAN", "starting_structure": "a calculated one from the Alexandria database", "slab": {"atoms": 32, "thickness_A": 14.3, "surface_cell": {"a": 5.41, "b": 5.41, "gamma": 90.0}}}, "values": {"surface_energy_J_per_m2": 1.87, "work_function_eV": 4.05, "tensile_surface_stress_averaged_over_directions_N_per_m": 1.0, "outer_atoms_move_out_from_slab_middle_A": {"Zn": -0.24}}, "ground_state": {"method": "r²SCAN", "program": "dft", "energy_above_hull_meV_per_atom": 0, "magnetic_order": "none"}, "run_times": {"this_property": ["The learned potential PET-OMat, first guess at the structure, which DFT may not use (4 atoms): 10 s on 4 vCPUs (AMD EPYC).", "The learned potential PET-OMat, screening and relaxations of candidate slabs, 3 runs (at most 112 atoms): from 21 s (1 face) to 1.9 min (13 faces) on 16 vCPUs, summing to 2.6 min.", "r²SCAN relaxation in a fixed cell, 4 runs (cell with vacuum, 4 steps): from 20 s to 33 s (both of those: 32 atoms, 49 k-points) on 16 vCPUs (AMD EPYC), summing to 95 s.", "r²SCAN single point, 5 runs: from 11 s (8 atoms, 2,057 k-points) to 61 s (32 atoms, 121 k-points, cell with vacuum) on 16 vCPUs (AMD EPYC), summing to 2.7 min.", "r²SCAN single point, 3 runs: from 16 s (8 atoms, 1,900 k-points) to 25 s (4 atoms, 3,751 k-points) on 4 vCPUs (AMD EPYC), summing to 59 s.", "Together these used 1.9 vCPU-hours.", "These runs were for 4 cuts of its faces together."]}}